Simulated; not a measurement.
{"material": "Cu2HfIn", "structure_type": "space group Fm-3m", "space_group": "Fm-3m (225)", "method": "Plane-wave PAW DFT, on a perfect, fully ordered crystal. r²SCAN, PBEsol and RPBE each relaxed it at 0 K within its space group, and searched its primitive cell for a lower electronic or magnetic state. Each keeps its own lattice. The main method is r²SCAN, whose lattice and moments any further method takes, with no such search. Spin–orbit coupling is left out unless it's named. Each film or square line is a flawless single crystal at 295 K, with the bulk's bands, and with walls that are assumed to scatter every electron diffusely. Grain boundaries, liners, surface states and confinement are left out, so the narrowest widths only show that model's limit. It's solved in the relaxation-time approximation, in which each state takes the transport time of the nearest patch of the Fermi surface in the bulk's full Boltzmann solution for scattering by phonons. A mean is over 192 evenly spread orientations, as for long grains in series.", "lab_check": "This model passed its lab check on elemental metals' films. With diffuse faces the main method differed from 16 measured rises in resistivity of thin single-crystal films, of 6 elemental metals and nearly all from one laboratory, by 39% on average (12 too low), where our limit for passing is 50%, and gave about half of the one magnet's. It differed from 12 less certain values by a factor of 1.5 on average. An earlier study of this model missed a stricter limit on more films. Lines are unchecked. No compound has a firm check.", "conventional_cell_by_method": {"r²SCAN": {"a_A": 6.3496}, "PBEsol": {"a_A": 6.3146}, "RPBE": {"a_A": 6.4775}}, "primitive_cell_in_r²SCAN": {"vectors_A": [[0.0, 3.1748, 3.1748], [3.1748, 0.0, 3.1748], [3.1748, 3.1748, 0.0]], "fractional_sites": [["Cu", 0.25, 0.25, 0.25], ["Cu", 0.75, 0.75, 0.75], ["Hf", 0.0, 0.0, 0.0], ["In", 0.5, 0.5, 0.5]]}, "largest_difference_from_a_fuller_solution_on_the_Cartesian_axes_at_5_to_20_nm_percent": {"r²SCAN": 0.5, "PBEsol": 0.6, "RPBE": 0.6, "r²SCAN with spin–orbit coupling": 0.5}, "widths_nm": [2, 3, 4, 5, 7, 10, 15, 20, 30, 50], "mean_resistivity_uohm_cm": {"r²SCAN": {"bulk": 12.8, "film": [41.3, 32.6, 27.9, 25.0, 21.6, 18.9, 16.8, 15.7, 14.6, 13.9], "line": [75.9, 54.9, 44.3, 37.9, 30.5, 25.0, 20.7, 18.5, 16.5, 14.9]}, "PBEsol": {"bulk": 12.7, "film": [40.5, 32.0, 27.5, 24.7, 21.3, 18.7, 16.6, 15.6, 14.6, 13.8], "line": [74.3, 53.8, 43.5, 37.2, 30.0, 24.6, 20.4, 18.4, 16.3, 14.8]}, "RPBE": {"bulk": 13.7, "film": [42.7, 33.8, 29.1, 26.1, 22.6, 19.9, 17.7, 16.6, 15.6, 14.8], "line": [77.7, 56.4, 45.7, 39.1, 31.7, 26.0, 21.7, 19.5, 17.4, 15.8]}, "r²SCAN with spin–orbit coupling": {"bulk": 13.1, "film": [41.8, 32.9, 28.3, 25.3, 21.9, 19.2, 17.0, 16.0, 14.9, 14.1], "line": [76.3, 55.2, 44.6, 38.2, 30.8, 25.3, 21.0, 18.8, 16.8, 15.2]}}, "least_and_most_of_the_orientations_tried_in_r²SCAN_uohm_cm": {"film": {"5 nm": [20.6, 28.3], "10 nm": [17.0, 20.2], "20 nm": [14.9, 16.2]}, "line": {"5 nm": [29.1, 41.2], "10 nm": [21.3, 26.3], "20 nm": [17.1, 19.1]}}, "by_top_face_in_r²SCAN_uohm_cm": {"(001), with the current along [110]": {"film": {"5 nm": 21.6, "10 nm": 17.5, "20 nm": 15.1}, "line": {"5 nm": 40.5, "10 nm": 25.9, "20 nm": 18.8}}, "(001), with the current at right angles to [110]": {"film": {"5 nm": 21.6, "10 nm": 17.5, "20 nm": 15.1}, "line": {"5 nm": 40.5, "10 nm": 25.8, "20 nm": 18.8}}, "(110), with the current along [1-10]": {"film": {"5 nm": 26.6, "10 nm": 19.8, "20 nm": 16.1}, "line": {"5 nm": 40.5, "10 nm": 25.9, "20 nm": 18.8}}, "(110), with the current at right angles to [1-10]": {"film": {"5 nm": 20.6, "10 nm": 17.0, "20 nm": 14.9}, "line": {"5 nm": 29.1, "10 nm": 21.3, "20 nm": 17.1}}, "(111), with the current along [10-1]": {"film": {"5 nm": 28.3, "10 nm": 20.2, "20 nm": 16.2}, "line": {"5 nm": 41.2, "10 nm": 26.3, "20 nm": 19.1}}, "(111), with the current at right angles to [10-1]": {"film": {"5 nm": 28.3, "10 nm": 20.2, "20 nm": 16.2}, "line": {"5 nm": 38.4, "10 nm": 25.2, "20 nm": 18.6}}}, "mean_resistivity_of_a_10_nm_line": {"range_across_methods_as_percent_of_their_mean": 5.6, "over_copper's_in_the_same_functional": {"r²SCAN": 3.07, "PBEsol": 3.07, "RPBE": 3.0, "r²SCAN with spin–orbit coupling": 3.11}}, "mean_resistivity_of_a_5_nm_line": {"range_across_methods_as_percent_of_their_mean": 5.1, "over_copper's_in_the_same_functional": {"r²SCAN": 2.61, "PBEsol": 2.59, "RPBE": 2.54, "r²SCAN with spin–orbit coupling": 2.63}}, "run_times": ["r²SCAN relaxation of the crystal, with a search for lower electronic states, in the DFT code (4 atoms): 39 s on 32 vCPUs (AMD EPYC 9755).", "PBEsol relaxation of the crystal, with a search for lower electronic states, in the DFT code (4 atoms): 20 s on 32 vCPUs (AMD EPYC).", "RPBE relaxation of the crystal, with a search for lower electronic states, in the DFT code (4 atoms): 35 s on 32 vCPUs (AMD EPYC 9755).", "r²SCAN phonons and phonon-limited resistivity, in the DFT code (4 atoms): 50 s on one H100.", "PBEsol phonons and phonon-limited resistivity, in the DFT code (4 atoms): 503 s on 32 vCPUs (AMD EPYC 9755).", "RPBE phonons and phonon-limited resistivity, in the DFT code (4 atoms): 537 s on 32 vCPUs (AMD EPYC 9755).", "r²SCAN with spin–orbit coupling phonons and phonon-limited resistivity, in the DFT code (4 atoms): 146 s on one H100."]}